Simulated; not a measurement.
{"formula": "K3Ag2HP4O14", "space_group": "P-1", "property": "band gap", "method": {"name": "HSE06, without phonons or spin–orbit coupling", "program": "dft", "known_error": "We have no test on such magnets, and in our tests on 44 magnetic insulators of 3d metals HSE06 missed the measured gap by 0.7 eV on average."}, "notes": ["Whether the gap is direct is judged in the zone of the magnetic cell, which is twice as large as the crystal's primitive cell and folds its bands.", "The remaining notes are on the crystal's structure and ground state.", "r²SCAN can choose the wrong magnetic order, or give one to a crystal that really has none."], "values": {"band_gap_eV": 2.47, "gap_type": "indirect, but nearly direct", "least_direct_gap_eV": 2.48, "sizes_of_the_largest_moments_within_atomic_spheres_μB": {"Ag": 0.55}}, "structure": {"cell": {"a": 5.531, "b": 5.638, "c": 13.016, "alpha": 88.28, "beta": 79.4, "gamma": 62.04}, "sites": [["K", "1a", 0, 0, 0], ["K", "2i", 0.2026, 0.1467, 0.4417], ["Ag", "2i", 0.0169, 0.2518, 0.7271], ["H", "1e", 0.5, 0.5, 0], ["P", "2i", 0.4176, 0.5305, 0.6508], ["P", "2i", 0.4343, 0.3121, 0.8549], ["O", "2i", 0.2514, 0.8696, 0.1739], ["O", "2i", 0.2628, 0.6255, 0.3827], ["O", "2i", 0.2735, 0.1626, 0.8411], ["O", "2i", 0.2857, 0.3635, 0.6192], ["O", "2i", 0.293, 0.8115, 0.6154], ["O", "2i", 0.3436, 0.4482, 0.965], ["O", "2i", 0.3514, 0.5577, 0.7783]], "relaxed_in": "r²SCAN", "starting_structure": "a calculated one from the Open Quantum Materials Database"}, "ground_state": {"method": "r²SCAN", "program": "dft", "energy_above_hull_meV_per_atom": 2, "band_gap_eV": 0.97, "magnetic_order": "antiferromagnetic"}, "run_times": {"this_property": ["HSE06 single point with band energies (48 atoms, 12 k-points, bands at 9 k-points, spin-polarised): 2.8 min on 32 vCPUs (Intel Xeon)."]}}